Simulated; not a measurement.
{"title": "H₂O breaking the Ge–Ge back bond of (*Ge)₂Ge(OH)₂, with NH₃ as the proton's relay, on Ge(111), with one H on each top Ge atom (after 1 H₂O)", "sort": "cleavage of a back bond", "process": "chemical etching, by neutral molecules or atoms in a vacuum, with no ions, light or solvent", "equation": "(*Ge)₂Ge(OH)₂ + H₂O(g) + NH₃(g) → (*Ge)Ge(OH)₃ + *GeH + NH₃(g)", "notation": "A star marks an atom that is bound to the rest of the solid, a dot a dangling bond, and (g) one molecule or atom in the gas.", "surface": "Ge(111), with one H on each top Ge atom. On the reacting Ge atom, OH took the place of H. The surface had already been through (*Ge)₃Ge(OH) + H₂O(g) → (*Ge)₂Ge(OH)₂ + *GeH. Each earlier step gave the lowest such product that a search found, whatever its barrier.", "molecules": ["H₂O, water", "NH₃, ammonia"], "series": [{"series": "A molecule breaks one of a surface atom's bonds (the etchant: H₂O; the surface: Ge(111), with one H on each top Ge atom; the site: 1; the bond: to *Ge (a back bond); the atom's end groups: (OH)₂; the atom's bonds to the solid: 2; the earlier steps: 1 × H₂O)", "what_changes": "the proton's relay", "here": "NH₃"}, {"series": "A molecule breaks one of a surface atom's bonds (the etchant: H₂O; the proton's relay: NH₃; the atom's end groups: (OH)₂; the atom's bonds to the solid: 2; the earlier steps: 1 × H₂O; the kind of bond: one to the solid)", "what_changes": "the surface and its site, and where an atom has unlike bonds the one that breaks", "here": "Ge(111), with one H on each top Ge atom; site 1; (*Ge)₂Ge(OH)₂; bond to *Ge (a back bond)"}, {"series": "A molecule breaks one of a surface atom's bonds (the etchant: H₂O; the proton's relay: NH₃; the surface: Ge(111), with one H on each top Ge atom; the site: 1; the atom's end groups at first: (OH); the kind of bond: one to the solid; the earlier steps' gas: H₂O)", "what_changes": "the number of earlier steps on that atom", "here": "1, (*Ge)₂Ge(OH)₂, bond to *Ge (a back bond)"}], "method": {"slab": "The slab was cut from the bulk crystal, with 3 bilayers and an H-capped back. The lowest bilayer and its H are held. For this record DFT relaxed all but the 27 held atoms of the slab's 76 (Ge₅₄H₂₀O₂), in a periodic cell of 12.00 by 12.00 Å at 120° (1.25 nm²) that is 27.5 Å high. The cell's sides and the held atoms' places were set beforehand, with our DFT code, another plane-wave PAW code.", "dft": "Plane-wave PAW DFT in VASP 6.6.1, with a cutoff of 500 eV, a 2×2 mesh of k-points shifted from Γ by 0.5 and 0.5 of a step, Gaussian smearing of 0.01 eV and a dipole correction. Each gas is one molecule in a box, at the same cutoff. The PAW datasets are VASP's Ge_GW, Ge_d, H_GW, N_GW_new and O_GW_new, whose projectors are applied in real space on slabs. Of an element's two, the one with the d shell as valence is for its atoms in the bonds that the search named, those that leave, those bound to N, O or F before the step, and a gas's. Structures were converged on r²SCAN+rVV10's own forces, to 0.045 eV/Å unless a doubt says otherwise, by our optimiser, in which a learned potential only chooses the next point. Each energy is then a single point from a fresh start, with its total moment held at a whole number. Where a closed shell on a slab had orbitals that polarise easily, or a narrow gap, a start with opposed moments was tried too, and a triplet if that won, if the gap was narrow or, in r²SCAN+rVV10, if one atom had filled and empty levels close together. A molecule with a small gap was tried at other total moments. Other methods began from r²SCAN+rVV10's moments, and on a slab kept an open shell's total. The lowest state is given, and that search can miss a lower one. The values in HSE06-D3(BJ), rev-vdW-DF2 and RPBE are such single points on r²SCAN+rVV10's structures, and not those methods' own minima or saddles. RPBE has no dispersion term, so can put a state that dispersion binds, as it does a large adsorbed molecule, far too high. Short launches in RPBE start each run, seed its spins, and print the charges of r²SCAN+rVV10's orbitals, which they then hold still. Their energies and forces, of which VASP can warn, aren't used. HSE06's exact exchange is on VASP's coarser grid (PRECFOCK = Fast), which by an estimate puts about 1% of such cases off by 0.02 to 0.05 eV, or over 10% of a small value.", "search": "Paths were searched with the potential PET-MAD (PET-MAD-S 1.6, learned from r²SCAN without spin), with D3(BJ) added. From 2 choices of reacting atoms it relaxed 167 poses with the bonds half made, tried to climb from 17 of them to saddles, and drove the bonds from 16 other starts, and found 13 paths, repeats included. 4 of the lowest paths were then tried in DFT. The record gives one that runs downhill from the gas if there is one, and otherwise the lowest, preferring those without side reactions. Each saddle has a negative curvature in DFT, and was followed down on both sides. A lower path, or another reaction altogether, may exist. Any barrier between the gas and the path's start wasn't searched for in DFT. Beside those counts, a second search from 30 new starts, with another learned potential, offered DFT no further path. The lowest product was also sought by a second search, from new starts. Adsorbed forms were then sought again, by 234 relaxations on PET-MAD, this time also keeping those in which a proton passes to a base. DFT relaxed none of the new forms.", "clusters": "A value “on a cluster” is the slab's in HSE06-D3(BJ), plus the named method's less HSE06-D3(BJ)'s on H19Ge6NO3, which is cut from each structure around the reacting atoms, with H on its 10 cut bonds. A gas is its own cluster. Those runs are PySCF's, all-electron and scalar-relativistic (X2C), with density fitting and no counterpoise correction. The functionals are in x2c-TZVPPall with added diffuse functions, and the VV10 and rVV10 terms are evaluated on densities that were converged without them. Whatever the cluster leaves out, such as most of a molecule's binding by dispersion, stays the hybrid's. As a test of the cut, the change from r²SCAN+rVV10 to HSE06-D3(BJ) in the reaction energy differs by 0.01 eV between cluster and slab, or 7% of that value. In six steps of deposition, ωB97M-V's values on a cluster lay a mean 0.07 eV (6%) from its values on the whole slab in our DFT code, mostly binding more, and 0.19 eV (25%) for one adsorption.", "zero_point_terms": "They are harmonic, from the vibrations of 19 atoms at and around the reacting bonds, with all the others held. DFT's are from central differences of 0.03 Å, which soften the turning of an X–H, so that a free H₂'s or HF's reads up to about 200i cm⁻¹. "}, "known_errors": ["Where 17 saddles from the same search were set against experiments, mostly for small molecules on silicon and metals, r²SCAN+rVV10's energy from the gas was off by 0.38 eV on average (70% of their mean size), and too low in 16. Against seven measured activation energies of eliminations from silanes, halodisilanes and germanes in the gas, r²SCAN+rVV10 with zero-point terms was off by 0.18 eV on average (8%), and missed our mark on the changes between like reactions (0.28 eV off, or about 100% of their mean size). On those molecules ωB97M-V (7%) and CCSD(T) (5%) met our marks. The highest step of one atom's removal didn't predict the measured activation energies of eight whole etches of Si and SiO₂, and missed our mark. Three of those, all by halogens or their atoms, had a stage for which no path to a stable product was found, and the other five were off by 0.8 eV on average (about 80%). These checks, and any counts of repeated searches, are from calculations in our DFT code, another code. The quickest 26 of 28 steps that were searched afresh in both codes had the same sort of outcome, though in one a search found only a part of the path. Their r²SCAN+rVV10 barriers and other energies differed by a mean 0.018 eV (under 2%), and by at most 0.05 eV but for two reaction energies (0.13 and 0.28 eV), whose searches probably found different products. The other 2 weren't compared.", "In a random 44 steps with a whole barrier, a harder search from another seed moved that by a mean 0.04 eV (3%), and lowered no highest saddle by over 0.05 eV, but in two it found only a barrier 0.3 or 0.5 eV (5 or 48%) higher. Of eight with a partial or stray path, it lowered one by 1.05 eV (75% of those barriers' mean). Of 11 with no barrier, it gave a saddle in one. ", "Energies are electronic ones, extrapolated to no smearing, with no zero-point, thermal or entropy terms and no spin–orbit coupling. They hold for this slab and coverage, and the slab's size wasn't varied for this case.", "A lower adsorbed form may still lie nearby. ", "A surface that earlier steps prepared may not be in its lowest form. "], "doubts": ["Some of these results are doubtful; see the notes after them."], "reacting_bonds": {"mechanism_searched": "The reacting Ge atom gains OH, and the Ge atom from which it parts gains H. The proton goes by way of NH₃, which takes it and gives up one of its own.", "site_and_mechanism": "by a relay", "bonds_to_form": ["Ge46–O77", "N80–H78", "Ge37–H81"], "bonds_to_break": ["O77–H78", "N80–H81", "Ge46–Ge37"]}, "outcome": "One saddle was found on the path.", "values": [{"quantity": "barrier, for a later part of the step", "definition": "The energy of the saddle less that of the adsorbed complex. The path itself starts 0.51 eV above the latter, and no barrier between those two was calculated.", "eV": {"r²SCAN+rVV10": 1.9, "HSE06-D3(BJ)": 2.11, "rev-vdW-DF2": 1.84, "RPBE": 2.15, "ωB97M-V on a cluster": 2.09}, "agreement": "The slab's 3 methods with dispersion span 0.27 eV, or 14% of r²SCAN+rVV10's value.", "zero_point_term_to_add_eV": {"r²SCAN+rVV10": -0.12}}, {"quantity": "saddle's energy from the gas, for a later part of the step", "definition": "The energy of the saddle less that of the reactants apart. It's negative where the saddle lies below the gas's level.", "eV": {"r²SCAN+rVV10": 0.91, "HSE06-D3(BJ)": 1.16, "rev-vdW-DF2": 0.9, "RPBE": 1.79, "ωB97M-V on a cluster": 1.19}, "agreement": "The slab's 3 methods with dispersion agree on the sign, and span 0.26 eV, or 29% of r²SCAN+rVV10's value. RPBE, without dispersion, has the same sign as r²SCAN+rVV10.", "zero_point_term_to_add_eV": {"r²SCAN+rVV10": 0.06}}, {"quantity": "reverse barrier, for a part of the step", "definition": "The energy of the saddle less that of the path's end.", "eV": {"r²SCAN+rVV10": 0.92, "HSE06-D3(BJ)": 1.06, "rev-vdW-DF2": 0.81, "RPBE": 1.14, "ωB97M-V on a cluster": 1.23}, "agreement": "The slab's 3 methods with dispersion span 0.25 eV, or 27% of r²SCAN+rVV10's value.", "zero_point_term_to_add_eV": {"r²SCAN+rVV10": 0.02}}, {"quantity": "adsorption energy", "definition": "The energy of the adsorbed complex less that of the reactants apart. It's negative where the gas binds, before it reacts. Only places near the reacting sites were searched.", "eV": {"r²SCAN+rVV10": -0.98, "HSE06-D3(BJ)": -0.96, "rev-vdW-DF2": -0.94, "RPBE": -0.36, "ωB97M-V on a cluster": -0.9}, "agreement": "The slab's 3 methods with dispersion agree on the sign, and span 0.04 eV, or 4% of r²SCAN+rVV10's value. RPBE, without dispersion, has the same sign as r²SCAN+rVV10.", "zero_point_term_to_add_eV": {"r²SCAN+rVV10": 0.17}}, {"quantity": "reaction energy", "definition": "The energy of the products apart less that of the reactants apart. It's negative where the step releases energy. The surface after was relaxed from this path's end, and may not be in its lowest form.", "eV": {"r²SCAN+rVV10": 0.19, "HSE06-D3(BJ)": 0.31, "rev-vdW-DF2": 0.28, "RPBE": 0.63, "ωB97M-V on a cluster": 0.14}, "agreement": "The slab's 3 methods with dispersion agree on the sign, and span 0.12 eV, or 63% of r²SCAN+rVV10's value. RPBE, without dispersion, has the same sign as r²SCAN+rVV10.", "zero_point_term_to_add_eV": {"r²SCAN+rVV10": -0.01}}, {"quantity": "reaction energy before anything leaves", "definition": "The energy of the path's end less that of the reactants apart.", "eV": {"r²SCAN+rVV10": -0.01, "HSE06-D3(BJ)": 0.1, "rev-vdW-DF2": 0.09, "RPBE": 0.65, "ωB97M-V on a cluster": -0.04}, "agreement": "The slab's 3 methods with dispersion lie on both sides of zero, and span 0.11 eV.", "zero_point_term_to_add_eV": {"r²SCAN+rVV10": 0.04}}, {"quantity": "desorption energy of what leaves", "definition": "The energy of the products apart less that of the path's end. It includes the surface's relaxation afterwards, and no barrier to it was searched for.", "eV": {"r²SCAN+rVV10": 0.2, "HSE06-D3(BJ)": 0.21, "rev-vdW-DF2": 0.2, "RPBE": -0.02, "ωB97M-V on a cluster": 0.18}, "agreement": "The slab's 3 methods with dispersion agree on the sign, and span 0.01 eV, or 5% of r²SCAN+rVV10's value.", "zero_point_term_to_add_eV": {"r²SCAN+rVV10": -0.05}}], "notes": ["A separate search over sites and conformers found no product of this equation alone that lies more than 0.05 eV below this path's.", "No rate is given, since the barrier or the vibrations that were calculated don't support one."], "states": {"about": "All of these are r²SCAN+rVV10's, unless a key names another method. An atom's number is its place in the cell, and a bonded neighbour is any atom within about 1.3 times the sum of the covalent radii, which at a saddle can be a mere contact. Energies count from the surface before the step, with any arriving gas far away. An imaginary wavenumber is from DFT's curvature along a direction that the optimiser's model gave, so its size is roughly a lower limit. Stiff vibrations are the harmonic ones above 1300 cm⁻¹, of the atoms around the reacting bonds alone. A slab's gap and edges are those of the whole thin slab at its k-points, surface states and underside included, so they aren't the material's own. Those points omit Γ, so they can overstate even the slab's gap, and serve only to compare states. Where a molecule has no bound empty level, its LUMO is a state of its box. The dipole is the whole cell's, and is positive where its positive end is on top. Bader's charges are left out where their basins were doubtful, and on a slab with covalent bonds between like atoms, where their signs can mislead. Hirshfeld's are on another scale, and are usually several times smaller. ", "in_order": [{"state": "the surface before the step", "is": "a minimum", "lengths_Å": {"Ge46–Ge37": 2.47}, "stiff_vibrations_per_cm": [2058, 2073, 3761, 3799], "bonded_neighbours_Å": {"Ge37": "Ge52 2.43, Ge47 2.44, Ge46 2.47, Ge28 2.48", "Ge46": "O74 1.80, O72 1.81, Ge40 2.47, Ge37 2.47"}, "hirshfeld_charges_e": {"Ge37": 0.01, "Ge46": 0.3}, "gap_eV": {"r²SCAN+rVV10": 1.55, "HSE06-D3(BJ)": 1.88}, "band_edges_from_the_vacuum_eV": {"r²SCAN+rVV10": {"highest_filled": -4.83, "lowest_empty": -3.28}, "HSE06-D3(BJ)": {"highest_filled": -5.02, "lowest_empty": -3.14}}, "dipole_e_Å": -0.08}, {"state": "the first arriving gas", "is": "a molecule of H₂O", "lengths_Å": {"O77–H78": 0.96}, "stiff_vibrations_per_cm": [1629, 3778, 3882], "bonded_neighbours_Å": {"O77": "H78 0.96, H79 0.96", "H78": "O77 0.96"}, "hirshfeld_charges_e": {"O77": -0.31, "H78": 0.15}, "homo_lumo_gap_eV": {"r²SCAN+rVV10": 7.19, "HSE06-D3(BJ)": 7.95}}, {"state": "the second arriving gas", "is": "a molecule of NH₃", "lengths_Å": {"N80–H81": 1.01}, "stiff_vibrations_per_cm": [1663, 1665, 3449, 3570, 3574], "bonded_neighbours_Å": {"N80": "H82 1.01, H81 1.01, H83 1.01", "H81": "N80 1.01"}, "hirshfeld_charges_e": {"N80": -0.3, "H81": 0.1}, "homo_lumo_gap_eV": {"r²SCAN+rVV10": 6.21, "HSE06-D3(BJ)": 6.75}}, {"state": "the adsorbed complex", "is": "a minimum off the path, the lowest that was found with the gas whole, which may lie at another site", "energy_eV": -0.98, "lengths_Å": {"N80–H78": 1.74, "O77–H78": 1.0, "N80–H81": 1.01, "O77–H76": 1.69, "H82–O72": 2.07}, "bonded_neighbours_Å": {"O72": "H73 0.97, Ge46 1.83", "H76": "O74 0.99", "O77": "H79 0.96, H78 1.00", "H78": "O77 1.00", "N80": "H83 1.01, H81 1.01, H82 1.02", "H81": "N80 1.01", "H82": "N80 1.02"}, "hirshfeld_charges_e": {"O72": -0.29, "H76": 0.09, "O77": -0.27, "H78": 0.09, "N80": -0.23, "H81": 0.11, "H82": 0.09}, "gap_eV": {"r²SCAN+rVV10": 1.55, "HSE06-D3(BJ)": 1.89}, "dipole_e_Å": 0.13}, {"state": "the path's start", "is": "a minimum", "energy_eV": -0.47, "lengths_Å": {"Ge46–O77": 1.94, "N80–H78": 1.01, "Ge37–H81": 3.4, "O77–H78": 3.16, "N80–H81": 1.14, "Ge46–Ge37": 2.6}}, {"state": "the saddle", "is": "a saddle", "energy_eV": 0.91, "lengths_Å": {"Ge46–O77": 1.8, "N80–H78": 1.01, "Ge37–H81": 1.66, "O77–H78": 2.29, "N80–H81": 1.62, "Ge46–Ge37": 3.94}, "angles_deg": {"H78–O77–Ge46": 112, "Ge37–Ge46–O77": 72, "O77–H78–N80": 104, "H81–N80–H78": 103, "N80–H81–Ge37": 141, "Ge46–Ge37–H81": 35}, "imaginary_wavenumber_per_cm": 852, "bonded_neighbours_Å": {"Ge37": "H81 1.66, Ge52 2.43, Ge47 2.44, Ge28 2.49", "Ge46": "O74 1.79, O77 1.80, O72 1.80, Ge40 2.52", "O77": "H79 0.97, Ge46 1.80", "H78": "N80 1.01", "N80": "H82 1.01, H78 1.01, H83 1.02", "H81": "Ge37 1.66"}, "hirshfeld_charges_e": {"Ge37": 0.0, "Ge46": 0.43, "O77": -0.28, "H78": 0.12, "N80": -0.18, "H81": -0.01}, "gap_eV": {"r²SCAN+rVV10": 1.37, "HSE06-D3(BJ)": 1.76}, "dipole_e_Å": 0.08}, {"state": "the path's end", "is": "a minimum", "energy_eV": -0.01, "lengths_Å": {"Ge46–O77": 1.79, "N80–H78": 1.01, "Ge37–H81": 1.53, "O77–H78": 2.92, "N80–H81": 4.31, "Ge46–Ge37": 3.8}, "bonded_neighbours_Å": {"Ge37": "H81 1.53, Ge52 2.41, Ge47 2.42, Ge28 2.44", "Ge46": "O74 1.79, O77 1.79, O72 1.80, Ge40 2.47", "O77": "H79 0.97, Ge46 1.79", "H78": "N80 1.01", "N80": "H82 1.01, H78 1.01, H83 1.02", "H81": "Ge37 1.53"}, "hirshfeld_charges_e": {"Ge37": 0.06, "Ge46": 0.44, "O77": -0.29, "H78": 0.09, "N80": -0.29, "H81": -0.07}, "gap_eV": {"r²SCAN+rVV10": 1.53, "HSE06-D3(BJ)": 1.89}, "dipole_e_Å": 0.03}, {"state": "the surface after the step", "is": "a minimum", "lengths_Å": {"Ge46–O77": 1.79, "Ge37–H81": 1.53, "Ge46–Ge37": 3.78}, "stiff_vibrations_per_cm": [2076, 2078, 2108, 3742, 3764, 3768], "bonded_neighbours_Å": {"Ge37": "H81 1.53, Ge52 2.41, Ge47 2.41, Ge28 2.44", "Ge46": "O72 1.79, O77 1.79, O74 1.79, Ge40 2.47", "O77": "H79 0.97, Ge46 1.79", "H81": "Ge37 1.53"}, "hirshfeld_charges_e": {"Ge37": 0.06, "Ge46": 0.44, "O77": -0.29, "H81": -0.07}, "gap_eV": {"r²SCAN+rVV10": 1.53, "HSE06-D3(BJ)": 1.89}, "band_edges_from_the_vacuum_eV": {"r²SCAN+rVV10": {"highest_filled": -4.75, "lowest_empty": -3.22}, "HSE06-D3(BJ)": {"highest_filled": -4.93, "lowest_empty": -3.04}}, "dipole_e_Å": -0.02}, {"state": "the leaving gas", "is": "a molecule of NH₃", "lengths_Å": {"N80–H78": 1.01}, "stiff_vibrations_per_cm": [1664, 1666, 3452, 3573, 3577], "bonded_neighbours_Å": {"H78": "N80 1.01", "N80": "H83 1.01, H78 1.01, H82 1.01"}, "hirshfeld_charges_e": {"H78": 0.1, "N80": -0.3}, "homo_lumo_gap_eV": {"r²SCAN+rVV10": 6.21, "HSE06-D3(BJ)": 6.75}}]}, "structures": {"about": "Positions in Å of the reacting groups and the atoms that hold them, with the vacuum along +z. The minima and saddles are r²SCAN+rVV10's. The slab is periodic in its plane, so two bonded atoms may be printed a cell apart.", "the path's start": "Ge28 2.05 8.07 11.72; Ge37 2.11 8.10 14.22; Ge40 5.94 8.11 14.17; Ge46 4.06 7.37 15.76; Ge47 1.99 10.46 14.81; Ge52 0.01 6.99 14.83; O72 4.03 8.75 17.01; O74 5.12 6.15 16.64; O77 2.65 6.41 16.70; H78 1.53 8.17 19.06; H79 3.14 5.76 17.23; N80 1.66 8.30 18.07; H81 1.97 7.34 17.53; H82 0.84 8.71 17.64; H83 2.51 8.87 17.86", "the saddle": "Ge28 2.06 8.06 11.73; Ge37 2.08 8.15 14.22; Ge40 6.08 8.09 14.29; Ge46 5.17 7.05 16.40; Ge47 1.91 10.51 14.80; Ge52 0.00 7.02 14.77; O72 4.95 8.38 17.58; O74 6.37 5.95 17.17; O77 3.81 5.93 16.74; H78 2.01 7.05 17.60; H79 4.22 5.19 17.20; N80 2.15 8.00 17.30; H81 2.62 7.85 15.76; H82 1.33 8.57 17.46; H83 2.97 8.38 17.77", "the path's end": "Ge28 1.99 8.09 11.63; Ge37 1.94 8.21 14.06; Ge40 6.14 8.15 14.25; Ge46 4.93 7.54 16.32; Ge47 2.00 10.49 14.87; Ge52 0.04 6.97 14.87; O72 3.71 8.75 16.86; O74 6.08 7.76 17.67; O77 4.16 5.96 16.64; H78 1.71 6.15 18.22; H79 4.27 5.78 17.58; N80 1.46 7.12 18.42; H81 3.24 7.54 14.52; H82 1.53 7.24 19.43; H83 2.17 7.70 17.99"}, "notes_on_the_results": {"doubts": ["The path's start lies 0.51 eV above the adsorbed complex. No path up to it was converged, so a higher saddle may lie there.", "At the path's start O77–H78 parted already. No saddle was located for that, and one may lie higher."]}, "run_times": ["relaxations with the learned potential PET-MAD and D3(BJ), 2 runs (73 to 76 atoms): 31 to 141 s each on 8 vCPUs (Intel Xeon).", "search for the lowest product with the learned potential PET-MAD and D3(BJ), 3 runs (76 to 83 atoms): 354 to 476 s each on 16 vCPUs (AMD EPYC).", "search for the step's paths with the learned potential PET-MAD and D3(BJ) (83 atoms): 1,859 s on 16 vCPUs (AMD EPYC).", "starts for a second search with the learned potential PET-MAD and D3(BJ) (83 atoms): 189 s on 8 vCPUs (Intel Xeon).", "searches for saddles and their ends with a learned potential, and not DFT (83 atoms): 127 s on one shared H100.", "first guesses at the step's saddles with the learned potential PET-MAD and D3(BJ) (79 atoms): 255 s on 16 vCPUs (AMD EPYC).", "relaxations with a learned potential, and not DFT (79 atoms): 37 s on one shared H100.", "checks of the proposed structures with the learned potential PET-MAD and D3(BJ) (79 atoms): 19 s on 8 vCPUs (AMD EPYC).", "search for adsorbed complexes with the learned potential PET-MAD and D3(BJ), 2 runs (83 atoms): 622 to 742 s each on 16 vCPUs (AMD EPYC).", "single points of a molecule or a capped cluster in HSE06-D3(BJ), ωB97M-V, r²SCAN+rVV10, in a triple-zeta basis, in PySCF, 5 runs (22 to 29 atoms): 210 to 474 s each on 16 vCPUs (AMD EPYC).", "single points of a molecule or a capped cluster in HSE06-D3(BJ), ωB97M-V, r²SCAN+rVV10, in a triple-zeta basis, in PySCF, 3 runs (3 to 4 atoms): 9 to 16 s each on 8 vCPUs (AMD EPYC, Intel Xeon)."]}